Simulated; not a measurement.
{"formula": "AgCoF5", "space_group": "C2/m", "property": "lattice thermal conductivity", "of": {"temperature_K": 300}, "method": {"name": "harmonic phonons by finite displacements in r²SCAN+U", "program": "Our DFT code for the forces and phonopy 4.13 for the interpolation, with our own scripts for the force constants and sums", "known_error": "In our tests of r²SCAN, 11 of 136 crystals with a measured structure had an imaginary mode, and in 7 crystals whose lowest mode was at 20i to 73i cm⁻¹, VASP's lay within 9 cm⁻¹ of it."}, "notes": ["Wavevectors q are in the reciprocal axes of the conventional cell.", "The remaining notes are on the crystal's structure and ground state.", "r²SCAN+U can choose the wrong magnetic order, or give one to a crystal that really has none."], "caution": "Some of these results are doubtful; see the notes after them.", "values": {"conductivity_W_per_m_K": null}, "structure": {"cell": {"a": 7.273, "b": 7.869, "c": 3.855, "beta": 116.03}, "sites": [["Ag", "2a", 0, 0, 0], ["Co", "2b", 0, 0.5, 0], ["F", "2d", 0, 0.5, 0.5], ["F", "4g", 0, 0.2658, 0], ["F", "4i", 0.2029, 0, 0.75]], "relaxed_in": "r²SCAN+U (U = 2.3 eV on Co)", "starting_structure": "a calculated one from the Alexandria database"}, "ground_state": {"method": "r²SCAN+U", "program": "our DFT code", "energy_above_hull_meV_per_atom": 8, "magnetic_order": "antiferromagnetic"}, "notes_on_the_results": {"notes": ["No conductivity was calculated, since the Boltzmann equation needs every phonon to be real.", "There are imaginary modes at 3 of the 6 wavevectors that were calculated. The lowest calculated mode is 49i cm⁻¹ at q = (1, 0, 1/2). It has 100% of its kinetic energy on F. F moves furthest. So the crystal would distort at 0 K, unless zero-point motion prevents it. Heat can make such a structure stable, which harmonic phonons can't show.", "The remaining notes are on the crystal's structure and ground state.", "The crystal's relaxation began in space group Immm with 7 atoms in the primitive cell, and didn't keep that symmetry.", "The crystal has moments on Ag, which has no U, and in our tests on such compounds the gap in r²SCAN+U was typically a third of HSE06's."]}, "run_times": {"this_property": ["Our DFT code, r²SCAN+U single point, 71 runs (spin-polarised): from 16 s (14 atoms, 128 k-points) to 3.0 min (28 atoms, 64 k-points) on 16 vCPUs, summing to 81 min.", "Our DFT code, PBEsol+U single point, 4 runs (14 atoms, spin-polarised): from 7 s (30 k-points, light settings) to 19 s (48 k-points) on 4 vCPUs (Intel Xeon), summing to 48 s.", "Our DFT code, PBEsol+U single point (14 atoms, 243 k-points, spin-polarised): 7 s on 16 vCPUs (Intel Xeon).", "Our DFT code, PBEsol+U search for the lowest filling of the orbitals, 2 runs (14 atoms, 18 k-points, spin-polarised, light settings): 5 to 45 s each on 4 vCPUs (Intel Xeon).", "Our DFT code, PBEsol+U relaxation (14 atoms, 48 k-points, spin-polarised, 6 steps): 9 s on 16 vCPUs (Intel Xeon).", "Our DFT code, PBEsol+U single point with band energies, 2 runs (14 atoms, 243 k-points, spin-polarised): 10 s (bands at 28 k-points) and 25 s (bands at 91 k-points) on 16 vCPUs (Intel Xeon).", "Our DFT code, PBEsol+U DFPT permittivity and Born charges with their ground state (14 atoms, 128 k-points, further k-points of its own for the field's response, spin-polarised): 1.9 min on 16 vCPUs (Intel Xeon).", "phonopy, phonon spectrum and thermal properties from given force constants (7 atoms): 2 s on 4 vCPUs (AMD EPYC).", "phonopy, phonon density of states from given force constants (7 atoms): 2 s on 4 vCPUs (AMD EPYC).", "Together these used 23 vCPU-hours."]}}